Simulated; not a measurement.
{"formula": "LuIr2", "space_group": "Fd-3m", "property": "relaxed structure and ground state", "method": {"name": "MS2", "program": "VASP 6.6.1", "in_general": "The crystal is relaxed with density functional theory in VASP, a plane-wave PAW code, using MS2, a meta-GGA functional, with spin. DFT starts from a learned potential's guess (PET-MAD or PET-OMat) where that lies near the starting structure, and from the starting structure too where the guess goes far. A few collinear magnetic orders are tried wherever a moment survives, and the relaxation keeps the starting symmetry unless such an order lowers it. All this is at 0 K, for perfectly ordered crystals, without zero-point energy, spin–orbit coupling, a Hubbard U or long-range dispersion forces. VASP gives the energies, forces and stresses, and our own optimiser moves the atoms and the cell, with the stress corrected for the finite cutoff. In our tests, runs on one structure settled in states up to 0.17 eV per atom apart, and volumes were up to 8% too small."}, "structure": {"origin_choice": 2, "cell": {"a": 7.423}, "sites": [["Lu", "8a", 0.125, 0.125, 0.125], ["Ir", "16d", 0.5, 0.5, 0.5]], "relaxed_in": "MS2", "starting_structure": "a measured one from the Crystallography Open Database", "before_relaxation": {"space_group": "Fd-3m", "origin_choice": 2, "cell": {"a": 7.453}, "sites": [["Lu", "8a", 0.125, 0.125, 0.125], ["Ir", "16d", 0.5, 0.5, 0.5]]}}, "values": {"volume_Å3_per_atom": 17.05, "density_g_per_cm3": 18.17, "formation_energy_eV_per_atom": -0.756, "band_gap_eV": 0.0, "magnetic_order": "none"}, "measured": ["Measured at an unlisted temperature: a = 7.453 Å (Takano et al., Solid State Communications 61, 611, 1987; COD 1522985). The relaxed volume is 1.2% smaller."], "notes_on_the_results": {"notes": ["Relaxed LuIr₂: space group Fd-3m, 6 atoms in the primitive cell, 17.05 Å³ per atom, 18.17 g/cm³", "Neighbours: Lu has 12 Ir at 3.08 Å and 4 Lu at 3.21 Å. Ir has 6 Ir at 2.62 Å and 6 Lu at 3.08 Å [icosahedron].", "Formation energy: −0.756 eV per atom, from hcp Lu (space group P6_3/mmc) and fcc Ir (space group Fm-3m).", "Magnetism: no moments. No lower state came from starting with parallel or opposed spins.", "Band gap (MS2): none, so it is a metal. The density of states at the Fermi level, averaged over about 0.1 eV, is 0.57 per eV per atom."]}, "run_times": {"this_calculation": ["VASP, MS2 single point, 8 runs (6 atoms): from 2.1 min (6×6×6 k-mesh, light settings) to 12 min (6×6×6 k-mesh, spin-polarised, light settings) on 4 vCPUs (AMD EPYC), summing to 50 min.", "VASP, MS2 single point (12 atoms, 108 k-points, spin-polarised, light settings): 8.2 min on 16 vCPUs (Intel Xeon).", "The learned potential PET-OMat, finite-difference Hessian to precondition DFT's relaxation (6 atoms): 11 s on 4 vCPUs (Intel Xeon).", "VASP, MS2 relaxation (6 atoms, 6×6×6 k-mesh, 3 steps): 3.9 min on 16 vCPUs (AMD EPYC).", "VASP, MS2 single point with band energies (6 atoms, 432 k-points, bands at 45 k-points): 3.1 min on 16 vCPUs (AMD EPYC).", "Together these used 7.4 vCPU-hours."]}}